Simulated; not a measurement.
{"formula": "Rb3Nb2Br9", "space_group": "P6_3/mmc", "property": "Bader charges", "method": {"name": "r²SCAN+rVV10, with Bader's analysis of the density", "program": "our DFT code", "known_error": "In our tests on over 100 crystals, our DFT code's and VASP's mean charges of an element differed by 0.01 e in the median, and by about 0.3 e at most, in perchlorates, where our DFT code's match a calculation with all the electrons."}, "notes": ["A Bader charge is not an oxidation state: in a salt it's usually smaller, and in an alloy it also counts how the atoms share the space.", "Our own script averages the atoms' charges, and gives any maximum of the density on a bond between two like atoms of a non-metal or metalloid to those atoms.", "The remaining notes are on the crystal's structure and ground state.", "Without a U, the gap in r²SCAN+rVV10 of a compound with moments on an open d shell can be several times too narrow.", "r²SCAN+rVV10 can choose the wrong magnetic order, or give one to a crystal that really has none."], "structure": {"cell": {"a": 7.578, "c": 17.659}, "sites": [["Rb", "2b", 0, 0, 0.25], ["Rb", "4f", "1/3", "2/3", 0.0706], ["Nb", "4f", "1/3", "2/3", 0.6741], ["Br", "6h", 0.4903, 0.9806, 0.25], ["Br", "12k", 0.17, 0.34, 0.5908]], "relaxed_in": "r²SCAN+rVV10", "starting_structure": "a measured one from the Crystallography Open Database"}, "values": {"mean_charges_e": {"Rb": 0.87, "Nb": 1.6, "Br": -0.65}, "mean_basin_volumes_Å3": {"Rb": 28.7, "Nb": 14.0, "Br": 36.0}}, "ground_state": {"method": "r²SCAN+rVV10", "program": "our DFT code", "energy_above_hull_meV_per_atom": 0, "magnetic_order": "antiferromagnetic"}, "run_times": {"this_property": ["Our DFT code, r²SCAN+rVV10 single point with Bader charges (56 atoms, 54 k-points, spin-polarised): 5.6 min on 16 vCPUs (AMD EPYC)."]}}